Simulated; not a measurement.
{"formula": "AgHg2AlTe4", "space_group": "I-42m", "property": "self-trapping of a carrier as a small polaron", "of": {"carrier": "electron"}, "method": {"name": "r²SCAN+rVV10 supercell at one k-point, searched from several distortions in PBEsol, with the carrier's self-interaction avoided by taking its energy from an orbital of the distorted, neutral cell and its forces from a run with a twentieth of it", "program": "VASP 6.6.1, with our DFT code for the permittivities", "known_error": "In 34 cases in oxides and halides, of which only three were free holes, it agreed with measurement on whether a carrier traps itself."}, "notes": ["A starting distortion around a single atom was calculated for Hg, and for no other element.", "The values leave out spin–orbit coupling.", "The remaining notes are on the crystal's structure and ground state.", "The ground state's two gaps alone don't show whether spin–orbit coupling has inverted the bands.", "r²SCAN+rVV10 puts Cu's and Ag's filled d levels too high, so such a compound's gap is typically 0.6 to 1.1 eV too narrow, and can close.", "With spin–orbit coupling a gap in r²SCAN+rVV10 is usually too narrow, unless the bands are inverted, so it needn't be nearer the real one than the gap without."], "values": {"trapping_energy_eV": 0.0}, "structure": {"cell": {"a": 6.433, "c": 12.531}, "sites": [["Ag", "2a", 0, 0, 0], ["Hg", "4d", 0, 0.5, 0.25], ["Al", "2b", 0, 0, 0.5], ["Te", "8i", 0.2401, 0.2401, 0.3834]], "relaxed_in": "r²SCAN+rVV10", "starting_structure": "a calculated one from the Alexandria database"}, "ground_state": {"method": "r²SCAN+rVV10", "program": "our DFT code", "energy_above_hull_meV_per_atom": 2, "magnetic_order": "none"}, "notes_on_the_results": {"notes": ["The supercell has 48 atoms, and its images lie 11.9 Å apart. In that cell, at one mean-value k-point, away from Γ, VASP relaxed one starting distortion with PBEsol, in which it never bound the electron, and then that one with r²SCAN+rVV10. In r²SCAN+rVV10, at that k-point, the undistorted cell's lowest empty orbital is 55% on Te and 37% on Hg, counting only what lies within spheres about the atoms, which would miss much of it if it is s-like.", "No self-trapped electron was found. From the likeliest starting structure it spread too far to count as localised in both functionals, even when the forces that it exerts on the atoms were artificially increased. So the trapping energy is given as 0. A large polaron, wider than the cell, isn't ruled out."]}, "run_times": {"this_property": ["Our DFT code, r²SCAN single point, 2 runs (8 atoms): 5 s (32 k-points) and 15 s (147 k-points) on 4 vCPUs (AMD EPYC).", "Our DFT code, r²SCAN single point with band energies, 2 runs (8 atoms, 5×5×5 k-mesh): 15 s (bands at 3 k-points) and 24 s (bands at 61 k-points) on 4 vCPUs (AMD EPYC).", "Our DFT code, r²SCAN DFPT Γ-point phonons, permittivity and Born charges with their ground state (8 atoms, 147 k-points, further k-points of its own for the field's response): 84 s on 16 vCPUs (AMD EPYC).", "pydefect, finite-size charge corrections: 3 s on 4 vCPUs (AMD EPYC)."]}}